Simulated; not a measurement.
{"formula": "Mg6Pd2Sn", "space_group": "Immm", "property": "plasma frequency and Fermi velocity", "method": {"name": "r²SCAN", "program": "The DFT code and BoltzTraP2 26.3.1", "known_error": "In our tests on 28 metals, its plasma frequencies missed the measured ones by 13% in the median and were mostly too high, most of all in the magnets Fe and FeSn, at 1.7 and 2.6 times the measured."}, "notes": ["BoltzTraP2 interpolated the bands from 1728 irreducible k-points. The sums over the Fermi surface are at 300 K, without spin–orbit coupling. The plasma frequency is Drude's, unscreened. All electrons are taken to have one mean free path λ, which isn't calculated. Correlations that make electrons heavier are left out."], "values": {"plasma_frequency_eV": 4.11, "rms_fermi_velocity_1e5_m_per_s": 5.78, "resistivity_times_mean_free_path_1e-16_ohm_m2": 18.5, "lowest_plasma_frequency_eV": 3.81, "highest_plasma_frequency_eV": 4.43, "resistivity_times_mean_free_path_along_best_axis_1e-16_ohm_m2": 16.4, "resistivity_times_mean_free_path_along_worst_axis_1e-16_ohm_m2": 21.9}, "structure": {"cell": {"a": 8.509, "b": 8.912, "c": 9.68}, "sites": [["Mg", "8l", 0, 0.1952, 0.1611], ["Mg", "8m", 0.2919, 0, 0.2496], ["Mg", "8n", 0.3178, 0.2936, 0], ["Pd", "4e", 0.1732, 0, 0], ["Pd", "4i", 0, 0, 0.3591], ["Sn", "2b", 0, 0.5, 0.5], ["Sn", "2d", 0.5, 0, 0.5]], "relaxed_in": "r²SCAN", "starting_structure": "a calculated one from the Alexandria database"}, "ground_state": {"method": "r²SCAN", "program": "dft", "energy_above_hull_meV_per_atom": 58, "magnetic_order": "none"}, "notes_on_the_results": {"notes": ["The plasma frequency is 4.43 eV along c, 4.08 along b and 3.81 along a, with a root mean square of 4.11. On their own k-mesh, these sums have 0.40 states per eV and atom at the Fermi level.", "The resistivity times λ is 16.4 × 10⁻¹⁶ Ω m² along c, 18.1 along b and 21.9 along a, with a harmonic mean of 18.5."]}, "run_times": {"this_property": ["r²SCAN single point with band energies, 10 runs (18 atoms, 5×5×5 k-mesh): from 13 s (bands at 280 k-points) to 92 s (bands at 864 k-points) on 16 vCPUs, summing to 6.7 min.", "BoltzTraP2, band interpolation and Boltzmann transport, 5 runs (18 atoms): from 3 s (5 bands, 46 irreducible k-points) to 18 s (7 bands, 1,728 irreducible k-points) on 4 vCPUs (Intel Xeon), summing to 39 s.", "Together these used 1.8 vCPU-hours."]}}